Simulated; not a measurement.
{"formula": "C15H18N2O2S", "space_group": "P-1", "property": "orbital make-up of the electronic states", "method": {"name": "r²SCAN+rVV10, with Löwdin's projections of the states", "program": "our DFT code", "known_error": "In our tests on 61 crystals, our DFT code and VASP agreed within 0.05 eV on a centre and 1 point on a share nine times in ten, but another choice of orbitals often changes a share by 10 to 60% of itself, and typically moves a centre by 0.1 eV, or by 0.3 for an early metal's d and 0.7 for a metal's p."}, "notes": ["Our DFT code projects the states on free atoms' orbitals, made orthogonal by Löwdin's method, and our own script averages over energy, so counts and shares are approximate.", "A shell's centre is the mean energy of the middle 80% of its filled states, over all its element's atoms, and its marks are the means around their 10% and 90% points. Its count includes its share of the bonds, so a formally empty shell has one too.", "Energies are from the valence-band top, and states are counted down to −12 eV. A shell may have gaps between its marks, so its centre is a mean and needn't be a level. Weight in a distant band can pull a mark far out, and the centre too.", "The shares of the highest filled and the lowest empty state are means over any states that are degenerate with them. Those within 0.3 eV can differ, since a flatter band nearby can outweigh that state.", "The rest of the states lies in shells that aren't named, such as most elements' outer s, or in no orbital, as between the atoms.", "The remaining notes are on the crystal's structure and ground state.", "In a crystal of molecules, the gap in r²SCAN+rVV10 was typically 35 to 45% narrower than by G₀W₀ in our tests."], "caution": "Some of these results are doubtful; see the notes after them.", "structure": {"cell": {"a": 7.909, "b": 7.891, "c": 11.789, "alpha": 86.65, "beta": 80.67, "gamma": 66.58}, "sites": [["C", "2i", 0.0457, 0.2266, 0.0033], ["C", "2i", 0.0592, 0.3771, 0.8206], ["C", "2i", 0.1328, 0.5776, 0.1768], ["C", "2i", 0.1504, 0.2792, 0.912], ["C", "2i", 0.1424, 0.7343, 0.9929], ["C", "2i", 0.1719, 0.9429, 0.3199], ["C", "2i", 0.2175, 0.1887, 0.5674], ["C", "2i", 0.2242, 0.9666, 0.4317], ["C", "2i", 0.2282, 0.6365, 0.084], ["C", "2i", 0.2451, 0.4647, 0.2663], ["C", "2i", 0.2509, 0.7889, 0.8921], ["C", "2i", 0.3229, 0.0396, 0.6331], ["C", "2i", 0.3234, 0.8221, 0.4966], ["C", "2i", 0.3517, 0.2295, 0.9217], ["C", "2i", 0.3714, 0.861, 0.5982], ["H", "2i", 0.0208, -0.0074, 0.3245], ["H", "2i", 0.1147, 0.152, 0.0742], ["H", "2i", 0.0883, 0.2473, 0.4234], ["H", "2i", 0.1723, 0.4987, 0.354], ["H", "2i", 0.1607, 0.907, 0.8477], ["H", "2i", 0.2368, 0.7983, 0.2948], ["H", "2i", 0.2174, 0.0242, 0.2531], ["H", "2i", 0.2797, 0.3178, 0.2527], ["H", "2i", 0.3172, 0.6748, 0.8302], ["H", "2i", 0.3642, 0.0694, 0.71], ["H", "2i", 0.3662, 0.682, 0.4672], ["H", "2i", 0.3754, 0.603, 0.0832], ["H", "2i", 0.3752, 0.4849, 0.2582], ["H", "2i", 0.3602, 0.8228, 0.9184], ["H", "2i", 0.3804, 0.1602, 1.0034], ["H", "2i", 0.3829, 0.3522, 0.9188], ["H", "2i", 0.4485, 0.1394, 0.8523], ["H", "2i", 0.4498, 0.7474, 0.6496], ["O", "2i", 0.0696, 0.653, 0.6915], ["O", "2i", 0.3694, 0.4019, 0.7136], ["N", "2i", 0.1531, 0.3699, 0.5864], ["N", "2i", 0.1719, 0.1418, 0.4698], ["S", "2i", 0.1762, 0.4552, 0.6992]], "relaxed_in": "r²SCAN+rVV10", "starting_structure": "a measured one from the Crystallography Open Database"}, "values": {"filled_shells": {"C 2p": {"electrons_per_atom": 2.9, "centre_eV": -4.84, "lower_mark_eV": -8.8, "upper_mark_eV": -1.4}, "H 1s": {"electrons_per_atom": 0.6, "centre_eV": -5.28, "lower_mark_eV": -9.3, "upper_mark_eV": -3.1}, "O 2p": {"electrons_per_atom": 4.8, "centre_eV": -3.36, "lower_mark_eV": -6.9, "upper_mark_eV": -1.5}, "N 2p": {"electrons_per_atom": 3.8, "centre_eV": -4.91, "lower_mark_eV": -10.7, "upper_mark_eV": -0.5}, "S 3p": {"electrons_per_atom": 1.6, "centre_eV": -7.24, "lower_mark_eV": -10.5, "upper_mark_eV": -4.1}}, "shares_within_0.3_eV_of_the_valence_band_top_percent": {"C 2p": 50, "N 2p": 39, "O 2p": 7, "H 1s": 2, "S 3p": 1, "the rest": 2}, "shares_within_0.3_eV_of_the_conduction_band_bottom_percent": {"C 2p": 71, "N 2p": 19, "H 1s": 4, "S 3p": 1, "O 2p": 1, "the rest": 5}, "shares_of_the_highest_filled_state_percent": {"C 2p": 58, "N 2p": 30, "O 2p": 9, "H 1s": 2, "the rest": 2}, "shares_of_the_lowest_empty_state_percent": {"C 2p": 75, "N 2p": 15, "H 1s": 4, "the rest": 6}}, "ground_state": {"method": "r²SCAN+rVV10", "program": "our DFT code", "energy_above_hull_meV_per_atom": 171, "magnetic_order": "none"}, "notes_on_the_results": {"notes": ["What a shell has below the lowest energy that is counted, as in the 2s bands of N, O and F, is left out, so its count can be short. That limit may run through a band here, so the marks and centres of N 2p and S 3p may depend on it."]}, "run_times": {"this_property": ["Our DFT code, r²SCAN+rVV10 single point with density of states (76 atoms, 48 k-points, 320-point k-mesh for the density of states): 5.3 min on 16 vCPUs (Intel Xeon)."]}}